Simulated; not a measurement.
{"formula": "Cu2NiAl", "space_group": "Pmmn", "property": "electric field gradients and quadrupole couplings", "method": {"name": "r²SCAN", "program": "our DFT code", "known_error": "In our tests on 74 crystals, 83 quadrupole couplings of various elements lay typically 10% from the measured ones, and within 25% four times in five, though small ones can be far off."}, "notes": ["The gradients are for atoms at rest. Vzz is the tensor's principal value of largest size. A coupling is the size of eQVzz/h, for the isotope's tabulated quadrupole moment Q (Stone, IAEA, INDC(NDS)-0833, 2021).", "The gradient at Ni is less sure than the known error says. In our repeats of gradients over 0.3 × 10²¹ V/m² that passed our other checks, our DFT code's and VASP's sizes differed by over a quarter at 17 of 48 sites of Ni and 12 of 44 of Ir, against 4% of all others."], "caution": "Some of these results are doubtful; see the notes after them.", "structure": {"origin_choice": 2, "cell": {"a": 4.118, "b": 5.014, "c": 4.506}, "sites": [["Cu", "4e", 0.25, 0.0004, 0.1569], ["Ni", "2a", 0.25, 0.25, 0.6578], ["Al", "2b", 0.25, 0.75, 0.6531]], "relaxed_in": "r²SCAN", "starting_structure": "a calculated one from the Open Quantum Materials Database"}, "values": {"sites": {"Cu": {"Vzz_1e21_V_per_m2": -0.58, "asymmetry": 0.62, "Vzz_axis": "along its bonds to Al and Ni", "isotope": "63Cu", "quadrupole_coupling_size_MHz": 3.06, "highest_NQR_line_MHz": 1.63}, "Ni": {"Vzz_1e21_V_per_m2": -1.92, "asymmetry": 0.83, "isotope": "61Ni", "quadrupole_coupling_size_MHz": 7.54, "highest_NQR_line_MHz": 4.19}, "Al": {"Vzz_1e21_V_per_m2": 0.43, "asymmetry": 0.27, "isotope": "27Al", "quadrupole_coupling_size_MHz": 1.53, "highest_NQR_line_MHz": 0.453}}}, "ground_state": {"method": "r²SCAN", "program": "our DFT code", "energy_above_hull_meV_per_atom": 60, "magnetic_order": "none"}, "notes_on_the_results": {"notes": ["By Löwdin's projections, Cu's d orbitals hold 9.73 electrons, and dxy + dx²−y² − (dxz + dyz)/2 − dz² is 0.00, with z along the axis of Vzz. These counts move charge from anions to cations, so they compare only between sites with like neighbours, and to about 0.03 electron. A positive imbalance makes Vzz more positive, but uneven p orbitals, which aren't counted, often outweigh it.", "At Ni and Al, a coarser mesh of k-points may change the gradient by up to a quarter, or by 0.04 × 10²¹ V/m² where it is small.", "Where the asymmetry is near 1, Vzz's sign and axis say little.", "The remaining notes are on the crystal's structure and ground state.", "Another structure of this formula, one from Alexandria in space group P4/mmm, lies 7 meV per atom below the crystal."]}, "run_times": {"this_property": ["Our DFT code, r²SCAN single point with electric field gradients, 2 runs (8 atoms): 13 s (1,980 k-points) and 27 s (4,290 k-points) on 16 vCPUs (Intel Xeon).", "Our DFT code, r²SCAN single point (8 atoms, 896 k-points): 43 s on 4 vCPUs (Intel Xeon).", "Together these used 14 vCPU-minutes."]}}